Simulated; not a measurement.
{"material": "amorphous Sc₀.₆Si₀.₄O₁.₇ on GaN", "family": "amorphous insulators on GaN and silicon carbide", "design": {"channel": "GaN", "host": "Sc", "guest": "Si", "share": 0.4, "nitrogen": 0}, "what": "one periodic stack of amorphous Sc₀.₆Si₀.₄O₁.₇ and GaN(0001), with two interfaces", "formula": "Ga120Sc26H18N120O82Si17", "method": "Quenched from the melt with the learned potential PET-MAD, and partly relaxed in r²SCAN with the channel's inner planes held. The barriers use this stack's line-up, HSE06 edges for the channel, and dielectric-dependent PBE0 edges for the vibrating glass. The channel is two mirrored halves, whose backs are capped with hydrogen and face each other across a gap.", "check_against_measurements": {"summary": "Barriers for holes were compared with 18 photoemission values from three groups, mostly of simple oxides on GaN. A change of insulator within one group's values was 0.63 eV off, against 1.03 eV for predicting no change, but among the metal oxides alone it was hardly better than predicting no change. Barriers for electrons failed the same check (1.6 eV off, no better than no change), and oxynitrides, the interface's own dipole and the other properties are unchecked.", "properties": {"barrier for holes": {"bar": "missed, with an error in a change of 0.63 eV, where 0.5 was allowed and predicting no change gives 1.03", "least_change_taken_as_resolved": "0.65 eV"}}, "failed": {"barrier for electrons": "an error in a change of 1.63 eV, against a bar of 0.50 and 1.60 for predicting no change"}}, "known_limit": "Against 12 measured cases on GaN and SiC, ten of this method's conduction edges were within about 0.8 eV, as often high as low. MgO's was about 3 eV too low, and that of an oxide of Al and Ti 1.5 eV too high. So a change in the barrier for electrons between insulators was no better than predicting none.", "caveats": ["By our own rule, a cell is partly crystallised if its cations' strongest Bragg peak is over half a perfect crystal's. Glassy ones have 0.15 to 0.4 of it, and some lie between.", "The hybrid's gaps of these glasses can miss those of real films by about 2 eV either way. Silica's is 9.9 eV against a measured 8.9 (Afanas'ev and Stesmans, 2000), and MgO's barriers on GaN are 2.3 eV for holes and 0.1 for electrons, against a measured 1.2 and 2.8 (Supardan and colleagues, 2019)."], "quench_ps": 13.8, "partly_crystallised": false, "strongest_bragg_peak_of_the_cations": 0.325, "barriers_ev": {"electrons": 2.944, "holes": 0.947}, "r2scan_gap_at_one_k_point_ev": 2.023, "largest_force_left_ev_angstrom": 0.074, "structure_from_learned_potential": {"lattice_angstrom": [[9.567, 5.524, 0.0], [-9.567, 5.524, 0.0], [0.0, 0.0, 46.55]], "sites_fractional": [["Ga", 0.0008, 0.4962, 0.6012], ["Ga", 0.1665, 0.8347, 0.6032], ["Ga", 0.9986, 0.9961, 0.6008], ["Ga", 0.1686, 0.3327, 0.6031], ["Ga", 0.3317, 0.6655, 0.601], ["Ga", 0.3335, 0.1644, 0.6022], ["Ga", 0.4985, 0.4962, 0.6009], ["Ga", 0.6649, 0.8314, 0.5999], ["Ga", 0.498, 0.9986, 0.6053], ["Ga", 0.6697, 0.3319, 0.6028], ["Ga", 0.8372, 0.6634, 0.6025], ["Ga", 0.8318, 0.1624, 0.6035], ["N", 0.1654, 0.668, 0.5888], ["N", 0.3346, 0.9995, 0.5892], ["N", 0.1655, 0.1644, 0.5893], ["N", 0.3326, 0.4976, 0.5877], ["N", 0.4995, 0.835, 0.5889], ["N", 0.5022, 0.3311, 0.589], ["N", 0.6677, 0.6637, 0.5895], ["N", 0.8327, 0.9986, 0.5882], ["N", 0.6662, 0.1623, 0.5898], ["N", 0.8339, 0.4969, 0.588], ["N", 1.0, 0.8317, 0.5882], ["N", 0.9996, 0.3258, 0.5893], ["Ga", 0.1663, 0.6673, 0.5468], ["Ga", 0.3339, 0.9998, 0.5473], ["Ga", 0.1668, 0.1668, 0.547], ["Ga", 0.3328, 0.4994, 0.5463], ["Ga", 0.4997, 0.8344, 0.5468], ["Ga", 0.5006, 0.3327, 0.5469], ["Ga", 0.6672, 0.666, 0.5468], ["Ga", 0.8336, 0.0007, 0.5464], ["Ga", 0.6664, 0.1656, 0.5475], ["Ga", 0.8332, 0.4994, 0.5466], ["Ga", 0.0003, 0.8329, 0.5466], ["Ga", 0.9999, 0.3317, 0.547], ["N", 0.0, 0.5, 0.5332], ["N", 0.1667, 0.8333, 0.5332], ["N", 0.0, 0.0, 0.5332], ["N", 0.1667, 0.3333, 0.5332], ["N", 0.3333, 0.6667, 0.5332], ["N", 0.3333, 0.1667, 0.5332], ["N", 0.5, 0.5, 0.5332], ["N", 0.6667, 0.8333, 0.5332], ["N", 0.5, 0.0, 0.5332], ["N", 0.6667, 0.3333, 0.5332], ["N", 0.8333, 0.6667, 0.5332], ["N", 0.8333, 0.1667, 0.5332], ["Ga", 0.0, 0.5, 0.4912], ["Ga", 0.1667, 0.8333, 0.4912], ["Ga", 0.0, 0.0, 0.4912], ["Ga", 0.1667, 0.3333, 0.4912], ["Ga", 0.3333, 0.6667, 0.4912], ["Ga", 0.3333, 0.1667, 0.4912], ["Ga", 0.5, 0.5, 0.4912], ["Ga", 0.6667, 0.8333, 0.4912], ["Ga", 0.5, 0.0, 0.4912], ["Ga", 0.6667, 0.3333, 0.4912], ["Ga", 0.8333, 0.6667, 0.4912], ["Ga", 0.8333, 0.1667, 0.4912], ["N", 0.1667, 0.6667, 0.4774], ["N", 0.3333, 1.0, 0.4774], ["N", 0.1667, 0.1667, 0.4774], ["N", 0.3333, 0.5, 0.4774], ["N", 0.5, 0.8333, 0.4774], ["N", 0.5, 0.3333, 0.4774], ["N", 0.6667, 0.6667, 0.4774], ["N", 0.8333, 1.0, 0.4774], ["N", 0.6667, 0.1667, 0.4774], ["N", 0.8333, 0.5, 0.4774], ["N", 0.0, 0.8333, 0.4774], ["N", 1.0, 0.3333, 0.4774], ["Ga", 0.1667, 0.6667, 0.4354], ["Ga", 0.3333, 1.0, 0.4354], ["Ga", 0.1667, 0.1667, 0.4354], ["Ga", 0.3333, 0.5, 0.4354], ["Ga", 0.5, 0.8333, 0.4354], ["Ga", 0.5, 0.3333, 0.4354], ["Ga", 0.6667, 0.6667, 0.4354], ["Ga", 0.8333, 1.0, 0.4354], ["Ga", 0.6667, 0.1667, 0.4354], ["Ga", 0.8333, 0.5, 0.4354], ["Ga", 0.0, 0.8333, 0.4354], ["Ga", 1.0, 0.3333, 0.4354], ["N", 0.0, 0.5, 0.4216], ["N", 0.1667, 0.8333, 0.4216], ["N", 0.0, 0.0, 0.4216], ["N", 0.1667, 0.3333, 0.4216], ["N", 0.3333, 0.6667, 0.4216], ["N", 0.3333, 0.1667, 0.4216], ["N", 0.5, 0.5, 0.4216], ["N", 0.6667, 0.8333, 0.4216], ["N", 0.5, 0.0, 0.4216], ["N", 0.6667, 0.3333, 0.4216], ["N", 0.8333, 0.6667, 0.4216], ["N", 0.8333, 0.1667, 0.4216], ["Ga", 0.0, 0.5, 0.3796], ["Ga", 0.1667, 0.8333, 0.3796], ["Ga", 0.0, 0.0, 0.3796], ["Ga", 0.1667, 0.3333, 0.3796], ["Ga", 0.3333, 0.6667, 0.3796], ["Ga", 0.3333, 0.1667, 0.3796], ["Ga", 0.5, 0.5, 0.3796], ["Ga", 0.6667, 0.8333, 0.3796], ["Ga", 0.5, 0.0, 0.3796], ["Ga", 0.6667, 0.3333, 0.3796], ["Ga", 0.8333, 0.6667, 0.3796], ["Ga", 0.8333, 0.1667, 0.3796], ["N", 0.1667, 0.6667, 0.3658], ["N", 0.3333, 1.0, 0.3658], ["N", 0.1667, 0.1667, 0.3658], ["N", 0.3333, 0.5, 0.3658], ["N", 0.5, 0.8333, 0.3658], ["N", 0.5, 0.3333, 0.3658], ["N", 0.6667, 0.6667, 0.3658], ["N", 0.8333, 1.0, 0.3658], ["N", 0.6667, 0.1667, 0.3658], ["N", 0.8333, 0.5, 0.3658], ["N", 0.0, 0.8333, 0.3658], ["N", 1.0, 0.3333, 0.3658], ["H", 0.3333, 1.0, 0.3439], ["H", 0.1667, 0.1667, 0.3439], ["H", 0.3333, 0.5, 0.3439], ["H", 0.5, 0.8333, 0.3439], ["H", 0.6667, 0.6667, 0.3439], ["H", 0.6667, 0.1667, 0.3439], ["H", 0.8333, 0.5, 0.3439], ["H", 0.0, 0.8333, 0.3439], ["H", 1.0, 0.3333, 0.3439], ["Ga", 0.0022, 0.5028, 0.9997], ["Ga", 0.1655, 0.8357, 0.0002], ["Ga", 0.0001, 0.9996, 0.0013], ["Ga", 0.1654, 0.3337, 0.0019], ["Ga", 0.3342, 0.6702, 0.9989], ["Ga", 0.3361, 0.1706, 0.0016], ["Ga", 0.5017, 0.5046, 0.9994], ["Ga", 0.6667, 0.8386, 0.0005], ["Ga", 0.4995, 0.0024, 0.0006], ["Ga", 0.6691, 0.3371, 0.001], ["Ga", 0.8305, 0.6672, 0.9984], ["Ga", 0.8364, 0.1665, 0.0021], ["N", 0.1674, 0.6694, 0.0134], ["N", 0.334, 0.0028, 0.014], ["N", 0.1693, 0.1683, 0.0145], ["N", 0.3323, 0.5015, 0.0135], ["N", 0.4976, 0.8364, 0.0141], ["N", 0.5036, 0.3392, 0.0142], ["N", 0.6663, 0.6703, 0.0134], ["N", 0.8338, 0.9998, 0.0152], ["N", 0.6688, 0.1685, 0.0138], ["N", 0.835, 0.5026, 0.0132], ["N", 0.9965, 0.8315, 0.0136], ["N", 0.0007, 0.3358, 0.0145], ["Ga", 0.1672, 0.667, 0.0554], ["Ga", 0.3334, 0.0, 0.0559], ["Ga", 0.1671, 0.1668, 0.0563], ["Ga", 0.3337, 0.5007, 0.0556], ["Ga", 0.4995, 0.8335, 0.0558], ["Ga", 0.5008, 0.3347, 0.056], ["Ga", 0.667, 0.6672, 0.0553], ["Ga", 0.8332, 0.9995, 0.0564], ["Ga", 0.6668, 0.1667, 0.0559], ["Ga", 0.8339, 0.5008, 0.0554], ["Ga", 0.9991, 0.8325, 0.0556], ["Ga", 0.0002, 0.3341, 0.0562], ["N", 0.0, 0.5, 0.0695], ["N", 0.1667, 0.8333, 0.0695], ["N", 0.0, 0.0, 0.0695], ["N", 0.1667, 0.3333, 0.0695], ["N", 0.3333, 0.6667, 0.0695], ["N", 0.3333, 0.1667, 0.0695], ["N", 0.5, 0.5, 0.0695], ["N", 0.6667, 0.8333, 0.0695], ["N", 0.5, 0.0, 0.0695], ["N", 0.6667, 0.3333, 0.0695], ["N", 0.8333, 0.6667, 0.0695], ["N", 0.8333, 0.1667, 0.0695], ["Ga", 0.0, 0.5, 0.1116], ["Ga", 0.1667, 0.8333, 0.1116], ["Ga", 0.0, 0.0, 0.1116], ["Ga", 0.1667, 0.3333, 0.1116], ["Ga", 0.3333, 0.6667, 0.1116], ["Ga", 0.3333, 0.1667, 0.1116], ["Ga", 0.5, 0.5, 0.1116], ["Ga", 0.6667, 0.8333, 0.1116], ["Ga", 0.5, 0.0, 0.1116], ["Ga", 0.6667, 0.3333, 0.1116], ["Ga", 0.8333, 0.6667, 0.1116], ["Ga", 0.8333, 0.1667, 0.1116], ["N", 0.1667, 0.6667, 0.1253], ["N", 0.3333, 1.0, 0.1253], ["N", 0.1667, 0.1667, 0.1253], ["N", 0.3333, 0.5, 0.1253], ["N", 0.5, 0.8333, 0.1253], ["N", 0.5, 0.3333, 0.1253], ["N", 0.6667, 0.6667, 0.1253], ["N", 0.8333, 1.0, 0.1253], ["N", 0.6667, 0.1667, 0.1253], ["N", 0.8333, 0.5, 0.1253], ["N", 0.0, 0.8333, 0.1253], ["N", 1.0, 0.3333, 0.1253], ["Ga", 0.1667, 0.6667, 0.1674], ["Ga", 0.3333, 1.0, 0.1674], ["Ga", 0.1667, 0.1667, 0.1674], ["Ga", 0.3333, 0.5, 0.1674], ["Ga", 0.5, 0.8333, 0.1674], ["Ga", 0.5, 0.3333, 0.1674], ["Ga", 0.6667, 0.6667, 0.1674], ["Ga", 0.8333, 1.0, 0.1674], ["Ga", 0.6667, 0.1667, 0.1674], ["Ga", 0.8333, 0.5, 0.1674], ["Ga", 0.0, 0.8333, 0.1674], ["Ga", 1.0, 0.3333, 0.1674], ["N", 0.0, 0.5, 0.1811], ["N", 0.1667, 0.8333, 0.1811], ["N", 0.0, 0.0, 0.1811], ["N", 0.1667, 0.3333, 0.1811], ["N", 0.3333, 0.6667, 0.1811], ["N", 0.3333, 0.1667, 0.1811], ["N", 0.5, 0.5, 0.1811], ["N", 0.6667, 0.8333, 0.1811], ["N", 0.5, 0.0, 0.1811], ["N", 0.6667, 0.3333, 0.1811], ["N", 0.8333, 0.6667, 0.1811], ["N", 0.8333, 0.1667, 0.1811], ["Ga", 0.0, 0.5, 0.2232], ["Ga", 0.1667, 0.8333, 0.2232], ["Ga", 0.0, 0.0, 0.2232], ["Ga", 0.1667, 0.3333, 0.2232], ["Ga", 0.3333, 0.6667, 0.2232], ["Ga", 0.3333, 0.1667, 0.2232], ["Ga", 0.5, 0.5, 0.2232], ["Ga", 0.6667, 0.8333, 0.2232], ["Ga", 0.5, 0.0, 0.2232], ["Ga", 0.6667, 0.3333, 0.2232], ["Ga", 0.8333, 0.6667, 0.2232], ["Ga", 0.8333, 0.1667, 0.2232], ["N", 0.1667, 0.6667, 0.2369], ["N", 0.3333, 1.0, 0.2369], ["N", 0.1667, 0.1667, 0.2369], ["N", 0.3333, 0.5, 0.2369], ["N", 0.5, 0.8333, 0.2369], ["N", 0.5, 0.3333, 0.2369], ["N", 0.6667, 0.6667, 0.2369], ["N", 0.8333, 1.0, 0.2369], ["N", 0.6667, 0.1667, 0.2369], ["N", 0.8333, 0.5, 0.2369], ["N", 0.0, 0.8333, 0.2369], ["N", 1.0, 0.3333, 0.2369], ["H", 0.3333, 1.0, 0.2588], ["H", 0.1667, 0.1667, 0.2588], ["H", 0.3333, 0.5, 0.2588], ["H", 0.5, 0.8333, 0.2588], ["H", 0.6667, 0.6667, 0.2588], ["H", 0.6667, 0.1667, 0.2588], ["H", 0.8333, 0.5, 0.2588], ["H", 0.0, 0.8333, 0.2588], ["H", 1.0, 0.3333, 0.2588], ["O", 0.8968, 0.316, 0.8477], ["O", 0.0076, 0.47, 0.6396], ["O", 0.1495, 0.6123, 0.8552], ["O", 0.3987, 0.0577, 0.8126], ["O", 0.6993, 0.3331, 0.6418], ["Sc", 0.1452, 0.7432, 0.7181], ["O", 0.2121, 0.2043, 0.8111], ["O", 0.339, 0.6686, 0.9596], ["O", 0.0644, 0.5002, 0.7942], ["Si", 0.9897, 0.8804, 0.8457], ["Si", 0.1316, 0.8553, 0.929], ["Sc", 0.3393, 0.6822, 0.7862], ["O", 0.8263, 0.806, 0.853], ["O", 0.7779, 0.0544, 0.86], ["Sc", 0.6562, 0.1774, 0.6685], ["O", 0.0682, 0.8097, 0.8633], ["Si", 0.4956, 0.596, 0.8238], ["Sc", 0.5612, 0.1487, 0.7847], ["Sc", 0.6335, 0.7434, 0.7678], ["O", 0.3619, 0.3338, 0.6885], ["O", 0.5135, 0.0165, 0.753], ["Si", 0.8171, 0.6745, 0.926], ["O", 0.4855, 0.5104, 0.9599], ["O", 0.4927, 0.1818, 0.9145], ["O", 0.0761, 0.62, 0.6856], ["O", 0.0558, 0.8882, 0.8143], ["O", 0.4799, 0.168, 0.69], ["Sc", 0.3463, 0.4485, 0.8726], ["O", 0.5836, 0.8649, 0.9083], ["Si", 0.7845, 0.9878, 0.7168], ["O", 0.3209, 0.5288, 0.8162], ["O", 0.475, 0.4802, 0.6416], ["O", 0.2539, 0.7834, 0.7953], ["O", 0.4698, 0.2908, 0.7903], ["O", 0.7695, 0.906, 0.7454], ["Sc", 0.3253, 0.9769, 0.6727], ["O", 0.9945, 0.1584, 0.9152], ["Si", 0.0903, 0.1757, 0.8341], ["O", 0.7014, 0.3489, 0.7636], ["O", 0.6947, 0.7001, 0.9131], ["Si", 0.4925, 0.9049, 0.7292], ["O", 0.3597, 0.8687, 0.7076], ["Sc", 0.8412, 0.3988, 0.9318], ["O", 0.6038, 0.4195, 0.7139], ["Si", 0.4494, 0.2765, 0.7081], ["Sc", 0.3293, 0.3619, 0.9385], ["Sc", 0.2993, 0.2826, 0.7697], ["O", 0.3384, 0.6579, 0.6396], ["O", 0.9864, 0.6117, 0.7479], ["O", 0.8096, 0.1126, 0.6447], ["O", 0.4898, 0.0142, 0.6451], ["O", 0.9575, 0.3724, 0.7446], ["Si", 0.3453, 0.1376, 0.897], ["O", 0.2026, 0.3444, 0.6436], ["O", 0.2101, 0.5999, 0.7469], ["O", 0.1458, 0.3138, 0.8561], ["Si", 0.5061, 0.1842, 0.9488], ["Si", 0.8175, 0.1594, 0.8319], ["O", 0.5316, 0.7495, 0.8034], ["O", 0.6212, 0.5955, 0.8031], ["O", 0.4548, 0.4273, 0.8416], ["O", 0.8585, 0.1572, 0.9624], ["Sc", 0.6859, 0.8291, 0.8739], ["O", 0.0081, 0.4421, 0.9047], ["O", 0.8324, 0.941, 0.687], ["O", 0.1579, 0.731, 0.9152], ["Sc", 0.0246, 0.6297, 0.8816], ["Si", 0.6959, 0.5968, 0.7115], ["Sc", 0.5248, 0.6959, 0.9356], ["Sc", 0.8733, 0.4976, 0.6641], ["O", 0.6475, 0.8586, 0.9621], ["O", 0.6185, 0.6596, 0.6942], ["O", 0.656, 0.3152, 0.9602], ["O", 0.1439, 0.3047, 0.9606], ["O", 0.5113, 0.044, 0.9599], ["O", 0.841, 0.6184, 0.6979], ["Si", 0.054, 0.5239, 0.7615], ["Sc", 0.9126, 0.2366, 0.8878], ["O", 0.1679, 0.8722, 0.6421], ["O", 0.055, 0.0472, 0.8552], ["O", 0.6745, 0.8378, 0.6409], ["O", 0.1679, 0.8598, 0.9622], ["O", 0.3311, 0.1907, 0.6418], ["O", 0.7977, 0.3332, 0.6929], ["Sc", 0.3177, 0.5147, 0.7269], ["O", 0.0062, 0.4936, 0.9603], ["O", 0.3319, 0.5189, 0.9139], ["O", 0.1227, 0.3899, 0.7009], ["O", 0.4356, 0.4885, 0.7574], ["Sc", 0.3896, 0.2221, 0.8295], ["O", 0.5147, 0.6626, 0.8571], ["Si", 0.3386, 0.332, 0.6539], ["O", 0.9578, 0.1648, 0.8165], ["Sc", 0.174, 0.5238, 0.6667], ["O", 0.3349, 0.2825, 0.8997], ["O", 0.1558, 0.3107, 0.7486], ["O", 0.4763, 0.7617, 0.7449], ["Sc", 0.2273, 0.8816, 0.8257], ["O", 0.3626, 0.2132, 0.7366], ["O", 0.357, 0.6119, 0.6907], ["Sc", 0.6109, 0.4647, 0.7728], ["Si", 0.8185, 0.973, 0.6534], ["O", 0.3511, 0.1017, 0.8645], ["O", 0.7208, 0.6352, 0.7454], ["O", 0.1392, 0.899, 0.6969], ["Sc", 0.9962, 0.8241, 0.6661], ["O", 0.8001, 0.6351, 0.96], ["O", 0.9074, 0.1468, 0.7196], ["O", 0.9713, 0.8114, 0.9214], ["O", 0.8688, 0.6583, 0.6412], ["Sc", 0.8108, 0.4316, 0.7294], ["Sc", 0.5035, 0.6669, 0.6625], ["Sc", 0.1757, 0.569, 0.9325], ["O", 0.3772, 0.2018, 0.9618], ["Sc", 0.6644, 0.019, 0.9357], ["O", 0.8305, 0.5496, 0.909], ["Sc", 0.1035, 0.4548, 0.8321], ["Si", 0.033, 0.2959, 0.7276], ["O", 0.2263, 0.0072, 0.9147], ["Si", 0.998, 0.1555, 0.9492], ["O", 0.6346, 0.9783, 0.7072], ["O", 0.0072, 0.0272, 0.9627], ["O", 0.7011, 0.1372, 0.8094], ["O", 0.9561, 0.9692, 0.6408], ["O", 0.7587, 0.2053, 0.9142]]}, "structure_after_r2scan": {"lattice_angstrom": [[9.567, 5.524, 0.0], [-9.567, 5.524, 0.0], [0.0, 0.0, 46.55]], "sites_fractional": [["Ga", 0.9983, 0.4947, 0.6017], ["Ga", 0.1662, 0.8344, 0.6034], ["Ga", 0.9979, 0.9961, 0.6001], ["Ga", 0.1668, 0.3313, 0.6028], ["Ga", 0.3298, 0.6642, 0.6025], ["Ga", 0.3327, 0.1649, 0.6018], ["Ga", 0.4969, 0.4958, 0.6021], ["Ga", 0.6627, 0.8287, 0.6001], ["Ga", 0.4959, 0.9955, 0.6051], ["Ga", 0.6679, 0.3316, 0.6026], ["Ga", 0.8365, 0.6625, 0.6038], ["Ga", 0.8305, 0.1603, 0.6036], ["N", 0.1641, 0.6665, 0.5892], ["N", 0.3338, 0.9993, 0.5892], ["N", 0.1644, 0.164, 0.5886], ["N", 0.3317, 0.4978, 0.5882], ["N", 0.4973, 0.8318, 0.589], ["N", 0.5015, 0.3323, 0.5887], ["N", 0.6668, 0.6618, 0.5899], ["N", 0.8303, 0.9965, 0.588], ["N", 0.6651, 0.1612, 0.59], ["N", 0.833, 0.4972, 0.5883], ["N", 0.9987, 0.8302, 0.5884], ["N", 0.9979, 0.3247, 0.5892], ["Ga", 0.1664, 0.6672, 0.5473], ["Ga", 0.3337, 0.9998, 0.5473], ["Ga", 0.1666, 0.1669, 0.5468], ["Ga", 0.333, 0.4999, 0.5468], ["Ga", 0.499, 0.8338, 0.5471], ["Ga", 0.5007, 0.3334, 0.547], ["Ga", 0.6671, 0.6654, 0.5472], ["Ga", 0.8331, 0.0005, 0.5464], ["Ga", 0.6662, 0.1655, 0.5477], ["Ga", 0.8332, 0.4998, 0.5469], ["Ga", 1.0, 0.8323, 0.5469], ["Ga", 0.9997, 0.3317, 0.5472], ["N", 0.0, 0.5, 0.5332], ["N", 0.1667, 0.8333, 0.5332], ["N", 0.0, 0.0, 0.5332], ["N", 0.1667, 0.3333, 0.5332], ["N", 0.3333, 0.6667, 0.5332], ["N", 0.3333, 0.1667, 0.5332], ["N", 0.5, 0.5, 0.5332], ["N", 0.6667, 0.8333, 0.5332], ["N", 0.5, 0.0, 0.5332], ["N", 0.6667, 0.3333, 0.5332], ["N", 0.8333, 0.6667, 0.5332], ["N", 0.8333, 0.1667, 0.5332], ["Ga", 0.0, 0.5, 0.4912], ["Ga", 0.1667, 0.8333, 0.4912], ["Ga", 0.0, 0.0, 0.4912], ["Ga", 0.1667, 0.3333, 0.4912], ["Ga", 0.3333, 0.6667, 0.4912], ["Ga", 0.3333, 0.1667, 0.4912], ["Ga", 0.5, 0.5, 0.4912], ["Ga", 0.6667, 0.8333, 0.4912], ["Ga", 0.5, 0.0, 0.4912], ["Ga", 0.6667, 0.3333, 0.4912], ["Ga", 0.8333, 0.6667, 0.4912], ["Ga", 0.8333, 0.1667, 0.4912], ["N", 0.1667, 0.6667, 0.4774], ["N", 0.3333, 1.0, 0.4774], ["N", 0.1667, 0.1667, 0.4774], ["N", 0.3333, 0.5, 0.4774], ["N", 0.5, 0.8333, 0.4774], ["N", 0.5, 0.3333, 0.4774], ["N", 0.6667, 0.6667, 0.4774], ["N", 0.8333, 1.0, 0.4774], ["N", 0.6667, 0.1667, 0.4774], ["N", 0.8333, 0.5, 0.4774], ["N", 0.0, 0.8333, 0.4774], ["N", 1.0, 0.3333, 0.4774], ["Ga", 0.1667, 0.6667, 0.4354], ["Ga", 0.3333, 1.0, 0.4354], ["Ga", 0.1667, 0.1667, 0.4354], ["Ga", 0.3333, 0.5, 0.4354], ["Ga", 0.5, 0.8333, 0.4354], ["Ga", 0.5, 0.3333, 0.4354], ["Ga", 0.6667, 0.6667, 0.4354], ["Ga", 0.8333, 1.0, 0.4354], ["Ga", 0.6667, 0.1667, 0.4354], ["Ga", 0.8333, 0.5, 0.4354], ["Ga", 0.0, 0.8333, 0.4354], ["Ga", 1.0, 0.3333, 0.4354], ["N", 0.0, 0.5, 0.4216], ["N", 0.1667, 0.8333, 0.4216], ["N", 0.0, 0.0, 0.4216], ["N", 0.1667, 0.3333, 0.4216], ["N", 0.3333, 0.6667, 0.4216], ["N", 0.3333, 0.1667, 0.4216], ["N", 0.5, 0.5, 0.4216], ["N", 0.6667, 0.8333, 0.4216], ["N", 0.5, 0.0, 0.4216], ["N", 0.6667, 0.3333, 0.4216], ["N", 0.8333, 0.6667, 0.4216], ["N", 0.8333, 0.1667, 0.4216], ["Ga", 0.0, 0.5, 0.3796], ["Ga", 0.1667, 0.8333, 0.3796], ["Ga", 0.0, 0.0, 0.3796], ["Ga", 0.1667, 0.3333, 0.3796], ["Ga", 0.3333, 0.6667, 0.3796], ["Ga", 0.3333, 0.1667, 0.3796], ["Ga", 0.5, 0.5, 0.3796], ["Ga", 0.6667, 0.8333, 0.3796], ["Ga", 0.5, 0.0, 0.3796], ["Ga", 0.6667, 0.3333, 0.3796], ["Ga", 0.8333, 0.6667, 0.3796], ["Ga", 0.8333, 0.1667, 0.3796], ["N", 0.1667, 0.6667, 0.3658], ["N", 0.3333, 1.0, 0.3658], ["N", 0.1667, 0.1667, 0.3658], ["N", 0.3333, 0.5, 0.3658], ["N", 0.5, 0.8333, 0.3658], ["N", 0.5, 0.3333, 0.3658], ["N", 0.6667, 0.6667, 0.3658], ["N", 0.8333, 1.0, 0.3658], ["N", 0.6667, 0.1667, 0.3658], ["N", 0.8333, 0.5, 0.3658], ["N", 0.0, 0.8333, 0.3658], ["N", 1.0, 0.3333, 0.3658], ["H", 0.3333, 1.0, 0.3439], ["H", 0.1667, 0.1667, 0.3439], ["H", 0.3333, 0.5, 0.3439], ["H", 0.5, 0.8333, 0.3439], ["H", 0.6667, 0.6667, 0.3439], ["H", 0.6667, 0.1667, 0.3439], ["H", 0.8333, 0.5, 0.3439], ["H", 0.0, 0.8333, 0.3439], ["H", 1.0, 0.3333, 0.3439], ["Ga", 0.0033, 0.5037, 0.999], ["Ga", 0.1668, 0.837, 0.9996], ["Ga", 0.0013, 0.0011, 0.001], ["Ga", 0.1662, 0.3348, 0.0021], ["Ga", 0.3349, 0.671, 0.9985], ["Ga", 0.3372, 0.172, 0.0017], ["Ga", 0.5026, 0.5056, 0.9993], ["Ga", 0.6675, 0.8397, 0.0001], ["Ga", 0.5006, 0.0035, 0.0007], ["Ga", 0.6712, 0.339, 0.0013], ["Ga", 0.8317, 0.6688, 0.9979], ["Ga", 0.8367, 0.1672, 0.002], ["N", 0.1682, 0.6704, 0.0131], ["N", 0.3348, 0.0038, 0.0139], ["N", 0.1705, 0.1696, 0.0145], ["N", 0.3334, 0.5027, 0.0135], ["N", 0.4986, 0.8373, 0.0139], ["N", 0.5051, 0.3406, 0.0143], ["N", 0.6676, 0.6716, 0.0131], ["N", 0.8347, 0.0007, 0.0151], ["N", 0.6699, 0.1697, 0.014], ["N", 0.8371, 0.5049, 0.0131], ["N", 0.9982, 0.833, 0.0132], ["N", 0.0012, 0.3369, 0.0144], ["Ga", 0.1672, 0.6671, 0.0551], ["Ga", 0.3333, 0.0, 0.0558], ["Ga", 0.1671, 0.1669, 0.0562], ["Ga", 0.3338, 0.5009, 0.0555], ["Ga", 0.4995, 0.8335, 0.0556], ["Ga", 0.5009, 0.335, 0.056], ["Ga", 0.6671, 0.6674, 0.0551], ["Ga", 0.8331, 0.9994, 0.0563], ["Ga", 0.667, 0.1668, 0.0559], ["Ga", 0.8345, 0.5014, 0.0553], ["Ga", 0.9992, 0.8326, 0.0553], ["Ga", 0.0002, 0.3343, 0.0561], ["N", 0.0, 0.5, 0.0695], ["N", 0.1667, 0.8333, 0.0695], ["N", 0.0, 0.0, 0.0695], ["N", 0.1667, 0.3333, 0.0695], ["N", 0.3333, 0.6667, 0.0695], ["N", 0.3333, 0.1667, 0.0695], ["N", 0.5, 0.5, 0.0695], ["N", 0.6667, 0.8333, 0.0695], ["N", 0.5, 0.0, 0.0695], ["N", 0.6667, 0.3333, 0.0695], ["N", 0.8333, 0.6667, 0.0695], ["N", 0.8333, 0.1667, 0.0695], ["Ga", 0.0, 0.5, 0.1116], ["Ga", 0.1667, 0.8333, 0.1116], ["Ga", 0.0, 0.0, 0.1116], ["Ga", 0.1667, 0.3333, 0.1116], ["Ga", 0.3333, 0.6667, 0.1116], ["Ga", 0.3333, 0.1667, 0.1116], ["Ga", 0.5, 0.5, 0.1116], ["Ga", 0.6667, 0.8333, 0.1116], ["Ga", 0.5, 0.0, 0.1116], ["Ga", 0.6667, 0.3333, 0.1116], ["Ga", 0.8333, 0.6667, 0.1116], ["Ga", 0.8333, 0.1667, 0.1116], ["N", 0.1667, 0.6667, 0.1253], ["N", 0.3333, 1.0, 0.1253], ["N", 0.1667, 0.1667, 0.1253], ["N", 0.3333, 0.5, 0.1253], ["N", 0.5, 0.8333, 0.1253], ["N", 0.5, 0.3333, 0.1253], ["N", 0.6667, 0.6667, 0.1253], ["N", 0.8333, 1.0, 0.1253], ["N", 0.6667, 0.1667, 0.1253], ["N", 0.8333, 0.5, 0.1253], ["N", 0.0, 0.8333, 0.1253], ["N", 1.0, 0.3333, 0.1253], ["Ga", 0.1667, 0.6667, 0.1674], ["Ga", 0.3333, 1.0, 0.1674], ["Ga", 0.1667, 0.1667, 0.1674], ["Ga", 0.3333, 0.5, 0.1674], ["Ga", 0.5, 0.8333, 0.1674], ["Ga", 0.5, 0.3333, 0.1674], ["Ga", 0.6667, 0.6667, 0.1674], ["Ga", 0.8333, 1.0, 0.1674], ["Ga", 0.6667, 0.1667, 0.1674], ["Ga", 0.8333, 0.5, 0.1674], ["Ga", 0.0, 0.8333, 0.1674], ["Ga", 1.0, 0.3333, 0.1674], ["N", 0.0, 0.5, 0.1811], ["N", 0.1667, 0.8333, 0.1811], ["N", 0.0, 0.0, 0.1811], ["N", 0.1667, 0.3333, 0.1811], ["N", 0.3333, 0.6667, 0.1811], ["N", 0.3333, 0.1667, 0.1811], ["N", 0.5, 0.5, 0.1811], ["N", 0.6667, 0.8333, 0.1811], ["N", 0.5, 0.0, 0.1811], ["N", 0.6667, 0.3333, 0.1811], ["N", 0.8333, 0.6667, 0.1811], ["N", 0.8333, 0.1667, 0.1811], ["Ga", 0.0, 0.5, 0.2232], ["Ga", 0.1667, 0.8333, 0.2232], ["Ga", 0.0, 0.0, 0.2232], ["Ga", 0.1667, 0.3333, 0.2232], ["Ga", 0.3333, 0.6667, 0.2232], ["Ga", 0.3333, 0.1667, 0.2232], ["Ga", 0.5, 0.5, 0.2232], ["Ga", 0.6667, 0.8333, 0.2232], ["Ga", 0.5, 0.0, 0.2232], ["Ga", 0.6667, 0.3333, 0.2232], ["Ga", 0.8333, 0.6667, 0.2232], ["Ga", 0.8333, 0.1667, 0.2232], ["N", 0.1667, 0.6667, 0.2369], ["N", 0.3333, 1.0, 0.2369], ["N", 0.1667, 0.1667, 0.2369], ["N", 0.3333, 0.5, 0.2369], ["N", 0.5, 0.8333, 0.2369], ["N", 0.5, 0.3333, 0.2369], ["N", 0.6667, 0.6667, 0.2369], ["N", 0.8333, 1.0, 0.2369], ["N", 0.6667, 0.1667, 0.2369], ["N", 0.8333, 0.5, 0.2369], ["N", 0.0, 0.8333, 0.2369], ["N", 1.0, 0.3333, 0.2369], ["H", 0.3333, 1.0, 0.2588], ["H", 0.1667, 0.1667, 0.2588], ["H", 0.3333, 0.5, 0.2588], ["H", 0.5, 0.8333, 0.2588], ["H", 0.6667, 0.6667, 0.2588], ["H", 0.6667, 0.1667, 0.2588], ["H", 0.8333, 0.5, 0.2588], ["H", 0.0, 0.8333, 0.2588], ["H", 1.0, 0.3333, 0.2588], ["O", 0.8843, 0.3091, 0.8476], ["O", 0.9973, 0.4644, 0.6398], ["O", 0.1304, 0.6287, 0.8468], ["O", 0.355, 0.0098, 0.8119], ["O", 0.6922, 0.3321, 0.6414], ["Sc", 0.1299, 0.7227, 0.7206], ["O", 0.1838, 0.1895, 0.8084], ["O", 0.3386, 0.6684, 0.9593], ["O", 0.0398, 0.459, 0.7932], ["Si", 0.9748, 0.871, 0.8433], ["Si", 0.1377, 0.8578, 0.9282], ["Sc", 0.3274, 0.6553, 0.7829], ["O", 0.8112, 0.8075, 0.8495], ["O", 0.7675, 0.0499, 0.8619], ["Sc", 0.6477, 0.1726, 0.6665], ["O", 0.0464, 0.8025, 0.8629], ["Si", 0.4742, 0.575, 0.8236], ["Sc", 0.5322, 0.1156, 0.7847], ["Sc", 0.6388, 0.7394, 0.7711], ["O", 0.3424, 0.3149, 0.6887], ["O", 0.5204, 0.9998, 0.7508], ["Si", 0.822, 0.6808, 0.9256], ["O", 0.486, 0.5115, 0.9599], ["O", 0.503, 0.19, 0.9154], ["O", 0.0665, 0.6042, 0.687], ["O", 0.0282, 0.8602, 0.8115], ["O", 0.4641, 0.1466, 0.6877], ["Sc", 0.3368, 0.4296, 0.8724], ["O", 0.5781, 0.8615, 0.9081], ["Si", 0.7654, 0.9526, 0.7148], ["O", 0.3014, 0.5195, 0.8172], ["O", 0.4682, 0.4822, 0.6426], ["O", 0.2265, 0.7507, 0.7843], ["O", 0.4314, 0.2415, 0.7883], ["O", 0.7733, 0.8876, 0.7442], ["Sc", 0.3197, 0.9441, 0.6742], ["O", 0.0004, 0.1651, 0.9154], ["Si", 0.0699, 0.1657, 0.8328], ["O", 0.6702, 0.3204, 0.764], ["O", 0.699, 0.7054, 0.9125], ["Si", 0.4813, 0.8718, 0.7298], ["O", 0.344, 0.8349, 0.7096], ["Sc", 0.8429, 0.4022, 0.9309], ["O", 0.5745, 0.391, 0.715], ["Si", 0.4264, 0.2466, 0.7069], ["Sc", 0.3281, 0.3623, 0.9389], ["Sc", 0.2535, 0.2191, 0.7661], ["O", 0.3307, 0.6596, 0.6413], ["O", 0.9731, 0.5791, 0.748], ["O", 0.806, 0.1066, 0.6447], ["O", 0.4847, 0.9992, 0.6448], ["O", 0.9329, 0.3377, 0.744], ["Si", 0.3576, 0.143, 0.8972], ["O", 0.1958, 0.3419, 0.6431], ["O", 0.1934, 0.5486, 0.7458], ["O", 0.1275, 0.3016, 0.8555], ["Si", 0.5113, 0.1893, 0.9496], ["Si", 0.798, 0.1498, 0.8331], ["O", 0.5176, 0.7326, 0.8044], ["O", 0.5904, 0.5661, 0.8015], ["O", 0.4244, 0.3997, 0.8394], ["O", 0.8587, 0.1569, 0.9624], ["Sc", 0.6718, 0.8199, 0.8728], ["O", 0.0113, 0.448, 0.9024], ["O", 0.8343, 0.9234, 0.6855], ["O", 0.1608, 0.7332, 0.9134], ["Sc", 0.0215, 0.632, 0.8804], ["Si", 0.6723, 0.5687, 0.7127], ["Sc", 0.5242, 0.695, 0.9352], ["Sc", 0.8653, 0.492, 0.6661], ["O", 0.6466, 0.8588, 0.9617], ["O", 0.6141, 0.6429, 0.693], ["O", 0.6616, 0.3206, 0.9607], ["O", 0.1446, 0.3061, 0.9612], ["O", 0.5156, 0.0482, 0.9603], ["O", 0.8186, 0.5837, 0.7019], ["Si", 0.0393, 0.4879, 0.7604], ["Sc", 0.9132, 0.2365, 0.8873], ["O", 0.1677, 0.8697, 0.6422], ["O", 0.0528, 0.0389, 0.8526], ["O", 0.6722, 0.8328, 0.6406], ["O", 0.1737, 0.8587, 0.9614], ["O", 0.3309, 0.1968, 0.6403], ["O", 0.7804, 0.3185, 0.6926], ["Sc", 0.2773, 0.444, 0.7235], ["O", 0.0074, 0.494, 0.9594], ["O", 0.3275, 0.5152, 0.9137], ["O", 0.0865, 0.3539, 0.6981], ["O", 0.3823, 0.4193, 0.7559], ["Sc", 0.3516, 0.1821, 0.8276], ["O", 0.5028, 0.6388, 0.8575], ["Si", 0.3326, 0.3316, 0.6537], ["O", 0.9308, 0.1455, 0.8167], ["Sc", 0.1606, 0.5092, 0.6669], ["O", 0.3359, 0.2808, 0.9007], ["O", 0.1089, 0.2421, 0.7426], ["O", 0.4726, 0.7395, 0.7478], ["Sc", 0.1856, 0.8221, 0.8191], ["O", 0.3316, 0.1623, 0.7332], ["O", 0.3379, 0.5726, 0.6911], ["Sc", 0.5653, 0.4249, 0.7719], ["Si", 0.8168, 0.9673, 0.6528], ["O", 0.3773, 0.1183, 0.8651], ["O", 0.6805, 0.6046, 0.7466], ["O", 0.1317, 0.8787, 0.6974], ["Sc", 0.9979, 0.8307, 0.6657], ["O", 0.8024, 0.6388, 0.9595], ["O", 0.852, 0.1203, 0.7145], ["O", 0.9772, 0.8171, 0.9215], ["O", 0.868, 0.6589, 0.6427], ["Sc", 0.7884, 0.4035, 0.731], ["Sc", 0.4951, 0.6701, 0.6658], ["Sc", 0.1774, 0.5708, 0.9315], ["O", 0.3805, 0.2048, 0.962], ["Sc", 0.6635, 0.0185, 0.935], ["O", 0.8336, 0.5553, 0.9083], ["Sc", 0.0914, 0.4499, 0.8317], ["Si", 0.9926, 0.2556, 0.7241], ["O", 0.2367, 0.0091, 0.914], ["Si", 0.9993, 0.158, 0.9493], ["O", 0.6052, 0.9108, 0.7045], ["O", 0.0092, 0.0295, 0.9626], ["O", 0.6742, 0.1213, 0.812], ["O", 0.9573, 0.9715, 0.6397], ["O", 0.7635, 0.2082, 0.9148]]}, "definitions": "The barrier for holes is the channel's valence edge less the insulator's, and that for electrons is the insulator's conduction edge less the channel's. By our own rule, the glass's valence edge passes over one filled level for every 20 anions, which in oxides usually puts it 0.2 to 0.7 eV under the highest, and with nitrogen can put it further. Its conduction edge passes over up to as many empty levels that are spread over fewer than ten atoms.", "run_times": ["r²SCAN and HSE06 on the channel's crystal (4 atoms): 11 s on 16 vCPUs (Intel Xeon).", "melt, quench and vibrations of the glass with PET-MAD, 6 runs (108 atoms): 976 to 2,361 s each on 4 vCPUs (AMD EPYC, Intel Xeon).", "r²SCAN relaxation of the glass in the DFT code, 6 runs (108 atoms): 105 to 557 s each on 16 vCPUs (AMD EPYC, Intel Xeon).", "levels of the glass in the DFT code, once with HSE06 and twice with dielectric-dependent PBE0, 6 runs (108 atoms): 223 to 431 s each on 16 vCPUs (AMD EPYC).", "melt and quench of the insulator on the channel with PET-MAD, 10 runs (293 atoms): 768 to 1,494 s each on 16 vCPUs (AMD EPYC, Intel Xeon).", "r²SCAN relaxation of the stack in the DFT code, 10 runs (383 atoms): 377 to 1,167 s each on 16 vCPUs (AMD EPYC, Intel Xeon)."]}